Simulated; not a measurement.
{"formula": "Ca5MgTe6", "space_group": "C2/m", "property": "point defect", "of": {"defect": "interstitial H"}, "method": {"name": "HSE06 supercell at one k-point, with the atoms held where r²SCAN+rVV10 left them after a search in PBEsol, and corrected for its size", "program": "VASP 6.6.1, with our DFT code for the band gap and the permittivities, and pydefect 0.10.1 for the correction", "known_error": "Hydrogen's levels were 0.09 eV from measured ones on average in eight semiconductors."}, "notes": ["Charges from +1 to −1 were calculated, in a supercell of 48 atoms whose images lie 11.8 Å apart. There, at one mean-value k-point, away from Γ, VASP relaxed twelve defect structures with PBEsol, and then, with r²SCAN+rVV10, the best at each charge that the defect held. A relaxation stops, often at its first step in the second functional, once it is predicted to gain under 4 meV more in the first or 8 meV in the second, and that gain is counted. One that runs out of steps may have up to 50 meV left. The size correction (after Kumagai and Oba) uses a static permittivity of 13.2 to 13.5 by axis.", "Only its likeliest places were calculated, so a lower one may have been missed. Only the nearest neighbours are listed, so longer bonds may be left out.", "The remaining notes are on the crystal's structure and ground state.", "The gap in r²SCAN+rVV10 is typically 20 to 30% too narrow, by our tests.", "With spin–orbit coupling a gap in r²SCAN+rVV10 is usually too narrow, so it needn't be nearer the real one than the gap without."], "values": {"host_band_gap_eV": 2.37, "stable_charges": [1, -1], "transition_levels": [{"charges": "+1/-1", "above_valence_band_eV": 1.11, "below_conduction_band_eV": 1.26}]}, "structure": {"cell": {"a": 7.693, "b": 13.328, "c": 7.691, "beta": 109.49}, "sites": [["Ca", "2a", 0, 0, 0], ["Ca", "4g", 0, 0.3307, 0], ["Ca", "4h", 0, 0.166, 0.5], ["Mg", "2d", 0, 0.5, 0.5], ["Te", "4i", 0.2592, 0, 0.7438], ["Te", "8j", 0.2425, 0.3384, 0.7435]], "relaxed_in": "r²SCAN+rVV10", "starting_structure": "a calculated one from the Alexandria database"}, "ground_state": {"method": "r²SCAN+rVV10", "program": "our DFT code", "energy_above_hull_meV_per_atom": 21, "magnetic_order": "none"}, "repeats": [{"of": "the study of a defect in HSE06", "report": ["Our DFT code repeated one HSE06 run for each charge that counts, on the structure that was picked from VASP's runs, with its own PAW files. Counting from the valence-band top, it has (+1/−1) at 1.10 eV (1.11 eV). VASP's values are in brackets. The gap, the step from the supercell's k-point to the true valence-band top and the permittivity weren't repeated. Our DFT code's orbitals weren't examined, so VASP's runs decide which states count."], "run_times": {"this_calculation": ["Our DFT code, HSE06 single point, 4 runs (1 k-point): from 2.0 min (49 atoms, charged cell) to 6.7 min (49 atoms, spin-polarised) on 16 vCPUs (Intel Xeon), summing to 14 min.", "pydefect, finite-size charge corrections, 2 runs: 2 s each on 4 vCPUs (Intel Xeon).", "Our DFT code, r²SCAN+rVV10 single point with band energies (12 atoms, 4×4×4 k-mesh, bands at 26 k-points): 16 s on 16 vCPUs (Intel Xeon).", "Together these used 3.7 vCPU-hours."]}}], "notes_on_the_results": {"notes": ["VASP then ran HSE06 on four of the defect's structures and on the perfect cell, with the atoms held. Those are the states that were stable in r²SCAN or might become so, and the hybrid hasn't tested any other charge. The valence-band top is the perfect cell's highest level, moved by r²SCAN's step from its k-point to the true top, and the gap of 2.4 eV is HSE06's by our DFT code. These values leave out spin–orbit coupling, which narrows the ground state's gap by 0.27 eV.", "As the Fermi level rises through the gap, the defect's charge goes from +1 to −1. (+1/−1) lies 1.11 eV above the valence-band top and 1.26 eV below the conduction-band bottom. It takes more than one electron at once (negative U), and there the charge 0 lies 0.45 eV higher.", "Counting from the valence-band top, the study from r²SCAN+rVV10's energies, in the same gap, has (+1/−1) at 1.07 eV.", "At a charge of +1, it has 1 Te at 1.75 Å. At a charge of −1, it has 4 Ca at 2.34 to 2.43 Å."]}, "run_times": {"this_property": ["Our DFT code, r²SCAN single point, 2 runs (12 atoms): 12 s (3×3×3 k-mesh) and 20 s (5×5×5 k-mesh) on 4 vCPUs (AMD EPYC).", "Our DFT code, r²SCAN single point with band energies (12 atoms, 3×3×3 k-mesh, bands at 73 k-points): 13 s on 16 vCPUs (AMD EPYC).", "Our DFT code, r²SCAN single point with band energies, 2 runs (12 atoms, 3×3×3 k-mesh): 17 s (bands at 23 k-points) and 18 s (bands at 32 k-points) on 4 vCPUs (AMD EPYC).", "Our DFT code, HSE06 single point with band energies, 2 runs (12 atoms, 3×3×3 k-mesh): 82 s (bands at 1 k-point) and 2.7 min (bands at 3 k-points) on 16 vCPUs (AMD EPYC).", "Our DFT code, r²SCAN single point with band energies (12 atoms, 4×4×4 k-mesh, bands at 4 k-points): 11 s on 4 vCPUs (AMD EPYC).", "Our DFT code, r²SCAN DFPT Γ-point phonons, permittivity and Born charges with their ground state (12 atoms, 36 k-points, further k-points of its own for the field's response): 73 s on 16 vCPUs (AMD EPYC).", "pydefect, finite-size charge corrections, 18 runs: 2 to 3 s each on 4 vCPUs, summing to 40 s.", "Its runs, timed or not, include those on the perfect crystal, and the semilocal search for the defect's structures."]}}